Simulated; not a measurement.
{"formula": "ZrTi5Al3", "space_group": "P6_3/mcm", "property": "magnetic ground state among collinear orders", "method": {"name": "r²SCAN", "program": "dft", "known_error": "On metals with no moment on V to Ni or in an f shell in our tests, it told rightly whether a magnet has a net moment or is an antiferromagnet in 4 of 7, gave moments to 7 of 18 that have no magnetic order, and made weak magnets' moments several times too large. Its competing phases and elements may have used any of our builds. Put on one zero, their energies agreed within 0.13 meV per atom in nine of ten, but about one magnetic run in fifty ended in another state."}, "notes": ["The moments are spins alone, and a site's is that within a sphere whose radius is about 0.4 of its atom's shortest bond.", "A label such as Ti1 counts that element's sites, in the structure's order."], "caution": "Some of these results are doubtful; see the notes after them.", "values": {"magnetic_order": "antiferromagnetic", "kind_of_order_is_decided_in_this_method": true, "net_moment_μB_per_formula_unit": 0.0, "site_moments_μB": {"Ti1": [0.61, -0.61]}, "list_of_orders": [{"order": "the ground state's order (spins opposed in all of the Ti1–Ti1 pairs at 2.81 Å and all at 4.60 Å)", "energy_meV_per_magnetic_atom": -9.2}, {"order": "spins opposed in none of the Ti1–Ti1 pairs at 2.81 Å and all at 4.60 Å (0.4 μB on Ti)", "energy_meV_per_magnetic_atom": -5.2}, {"order": "spins opposed in all of the Ti1–Ti1 pairs at 2.81 Å and none at 4.60 Å", "energy_meV_per_magnetic_atom": -4.4}, {"order": "no moments", "energy_meV_per_magnetic_atom": 0}]}, "structure": {"cell": {"a": 7.973, "c": 5.638}, "sites": [["Zr", "2b", 0, 0, 0], ["Ti", "4d", "1/3", "2/3", 0], ["Ti", "6g", 0.3378, 0, 0.25], ["Al", "6g", 0.6644, 0, 0.25]], "relaxed_in": "r²SCAN", "starting_structure": "a calculated one from the Alexandria database"}, "ground_state": {"method": "r²SCAN", "program": "dft", "energy_above_hull_meV_per_atom": 34}, "notes_on_the_results": {"notes": ["By their coarse meshes of k-points, the list's energies can be several meV off.", "Spins are opposed in all of the Ti1–Ti1 pairs at 2.82 Å. DFT often gives a metal weak moments that the real one lacks, so this one's may not be real.", "This is the lowest state found from 11 collinear starts. The list's distances and energies, per magnetic atom, are from rougher runs with fewer k-points, on the structure relaxed from parallel spins. With the two compared states relaxed and with the full k-points, this state lies 9.4 meV per magnetic atom below the state without moments. The atoms that count as magnetic here are 2/5 of the Ti."]}}